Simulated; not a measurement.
{"formula": "Bi2TeS2", "space_group": "R-3m", "property": "effective masses", "method": {"name": "r²SCAN+rVV10 without spin–orbit coupling or phonons, as the bare bands' conductivity masses, averaged over each edge's carriers at 300 K", "program": "The DFT code and BoltzTraP2 26.3.1", "known_error": "In our tests on two lead chalcogenides, of whose gaps spin–orbit coupling takes much, masses without it were about four times the measured ones or more."}, "notes": ["A carrier's mass is the harmonic mean over directions.", "The distance to the next band is the least at one k-point, among the states within 0.1 eV of the edge.", "Coordinates of k are in the reciprocal axes of the conventional cell.", "The remaining notes are on the crystal's structure and ground state.", "The ground state's two gaps alone don't show whether spin–orbit coupling has inverted the bands.", "Without spin–orbit coupling, the gap in r²SCAN+rVV10 of a compound of Pb, Bi or Po can be far wider than the real one, as it is in PbTe and Bi₂Te₃.", "With spin–orbit coupling a gap in r²SCAN+rVV10 is usually too narrow, unless the bands are inverted, so it needn't be nearer the real one than the gap without."], "caution": "Some of these results are doubtful; see the notes after them.", "values": {"electron_mass_mₑ": 0.21, "electron_masses_by_direction_mₑ": {"in the ab plane": 0.16, "along c": 0.7}, "electron_density_of_states_mass_mₑ": 0.83, "effective_density_of_conduction_states_at_300_K_per_cm3": 1.9e+19, "conduction_bottom_at": "near k = (0, 0.14, 1.16)", "distance_to_the_next_conduction_band_eV": 0.57, "hole_mass_mₑ": 1.1, "hole_masses_by_direction_mₑ": {"in the ab plane": 0.95, "along c": 2.0}, "hole_density_of_states_mass_mₑ": 3.1, "effective_density_of_valence_states_at_300_K_per_cm3": 1.4e+20, "valence_top_at": "near k = (0, 0.06, 1.28)", "distance_to_the_next_valence_band_eV": 0.09}, "structure": {"cell": {"a": 4.156, "c": 29.013}, "sites": [["Bi", "6c", 0, 0, 0.4077], ["Te", "3a", 0, 0, 0], ["S", "6c", 0, 0, 0.2127]], "relaxed_in": "r²SCAN+rVV10", "starting_structure": "a calculated one from the Open Quantum Materials Database"}, "ground_state": {"method": "r²SCAN+rVV10", "program": "dft", "energy_above_hull_meV_per_atom": 87, "magnetic_order": "none"}, "notes_on_the_results": {"notes": ["Spin–orbit coupling, which is left out, takes much of HSE06's gap, so the real masses may be far from these, and even several times lighter.", "With spin–orbit coupling the conduction bottom is at Γ, so the electrons' masses may differ from these.", "With spin–orbit coupling the valence top is at Γ, so the holes' masses may differ from these."]}, "run_times": {"this_property": ["r²SCAN+rVV10 single point with band energies, 2 runs (5 atoms, 100 k-points): 6 s (bands at 2 k-points) and 8 s (bands at 49 k-points) on 4 vCPUs (AMD EPYC).", "r²SCAN+rVV10 single point with band energies, 5 runs (5 atoms, 100 k-points): from 7 s (bands at 250 k-points) to 13 s (bands at 320 k-points) on 16 vCPUs (AMD EPYC), summing to 50 s.", "BoltzTraP2, band interpolation and Boltzmann transport (5 atoms, 5 bands, 789 irreducible k-points): 34 s on 4 vCPUs (Intel Xeon).", "Together these used 17 vCPU-minutes."]}}